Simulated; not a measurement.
{"defect": "interstitial C", "place": "1.2 Å into the amorphous SiO₂ from interface 1, the Si face, (0001), of 4H-SiC under nitrided SiO₂", "stack": "nitrided SiO₂ on the polar faces of 4H-SiC", "series": ["interstitial C in a stack of nitrided SiO₂ on the polar faces of 4H-SiC, by its depth at interface 1, the Si face, (0001), of 4H-SiC under nitrided SiO₂"], "model": "The clean cell has 283 atoms and is 11.1 × 11.1 Å in the plane. It repeats 15 Å of 4H-SiC and 12 Å of amorphous SiO₂, with no vacuum. In the plane the 4H-SiC has r²SCAN's lattice constant (a = 3.078 Å). The film is one small, fully bonded network of about 2.3 g/cm³, which stands in for the glass. It has five N atoms near interface 1, but its band edges and permittivity are taken as the pure oxide's. Interface 1 has six Si–O and five Si–N bonds to the film, with one C adatom on three Si. Interface 2 has three C–Si and three C–O bonds to the film, with eight threefold N atoms in place of C. The cell is one of 48 networks that were annealed by switching bonds under a model of springs, with three H atoms on chosen sorts of site. The learned potential PET-MAD relaxed the lowest, and r²SCAN chose among eight for a low energy, a clean gap, a small field in the channel and a usual density. The cell was aged until 47 anneals and pushes with PET-MAD proposed nothing that r²SCAN put 0.01 eV lower. r²SCAN then relaxed its atoms and its period. A real interface has many local structures, and this is only one.", "method": "Plane-wave PAW DFT in our DFT code, with waves that fade out about a cutoff of 510 eV and end at 561, the one k-point (¼, ¼, ¼) and 0.01 eV of Gaussian smearing. The meta-GGA r²SCAN and the screened hybrid HSE06 each relaxed all the atoms, at a fixed lattice. The learned potential PET-MAD, which knows no charge, relaxed 76 starts near this site and proposed 25 forms. Rough neutral single points, and then the relaxed states' orbitals, suggested which charges could be stable with the Fermi level between about -1.6 and 4.7 eV on HSE06's scale below. No charge past ±4 was tried, nor past ±2 in a cell that differs from the clean one only by an O atom or an added H. r²SCAN relaxed the likeliest forms, and some that were built by rule, with the charge +4, +3, +2, +1, 0, −1 or −2. In each charge that it held, it also relaxed any new form among the lowest two that another learned potential found from those forms and 32 or more distortions. That search had two rounds, whose starts and forms are counted together, repeats included. The second had more and other distortions, and handed up to twice as many forms to r²SCAN. In the end each charge's Gaussian was moved across the layers from the defect's centre, by its fitted dipole over that charge and by 4 Å at most. The dipole was fitted again there, and that correction is the one used unless it gave a lower energy. The forms were then ranked again. HSE06 relaxed the lowest of them and further starts, with the charge +2, +1, 0, −1 or −2. Each charge's lowest state was then solved again, in every functional, with a free spin and a search for lower electronic states. A charge counts only if it stays at the defect. Its periodic images are removed by this study's own solution of Komsa and Pasquarello's model, with a Gaussian charge and a fitted dipole between layers of calculated permittivity, lined up at the far atoms. As a check, HSE06 relaxed each state again in a cell of twice the area, without that search. A layer's band edges are calculated apart, in the same functional on a k-mesh, and lined up by the potential at its inner atoms. They are the bulk material's, and lack a thin layer's confinement, though a monolayer's are those of the lone sheet. A crystal's have r²SCAN's shift from spin–orbit coupling, which nothing else has, and a glass's lie in the tails of its bands. No energy has vibrations or temperature.", "known_errors": "Against 10 measured levels of dangling bonds at Si and SiC under SiO₂, HSE06 was 0.58 eV off on average (28% of the gap). That failed our check, as it did no better between like cases than predicting no change. On Si its +1/0 levels were on average 0.31 eV too low (28%), and its 0/−1 levels 0.13 eV too high (12%). On SiC those of a C adatom over a second-layer C, which may not be the measured centre, were 2.01 eV too high (62%). On the hollow site, which was tried afterwards, its +1/0 level was 0.43 eV too low (13%), and its 0/−1 level 0.92 eV too high (28%). Against 46 measured levels of main-group defects in bulk crystals, placed in the middle of such stacks' channels, HSE06 gave a value for 43, and was 0.13 eV off on average (7% of the gap). That missed our marks, but beat predicting no change between like cases. Against 24 measured levels of transition metals placed likewise, HSE06 was 0.18 eV off on average (13% of the gap). That passed our check. Against 9 measured levels in insulators, which are less surely assigned, HSE06 gave a value for 7, and was 0.54 eV off on average (8% of the insulator's calculated gap), mostly too low. That missed our marks, but beat predicting no change between like cases. Against 36 measured valence offsets at insulators, HSE06 was 0.73 eV off on average (36% of their size), mostly too low. That missed our marks, but beat predicting no change between like cases. HSE06's isotropic hyperfine couplings were a median of 22% from 9 measured ones. That missed our marks, but beat predicting no change between like cases. A 4×4 k-mesh moved r²SCAN's formation energies of seven defects by up to 0.03 eV (about 1%) in a stack on Si that is 12 Å wide, and a Si vacancy's by 0.18 eV (about 5%) in one of 11 Å. The search for forms had one round unless the method says two, and it can miss a lower one, above all in a glass. After one round, a harder search put some charge over 0.1 eV lower in r²SCAN in 18 of 70 random defects, by 0.55 eV on average (19% of those formation energies) and up to 1.3. After two, a third round did so in 8 of 50 others, by 0.47 eV on average (23% of those formation energies) and up to 1.0. A state with fewer than two unpaired electrons had our DFT code's light search for lower electronic states, and its standard one lowered none of 180 such states. In 139 defects, VASP's r²SCAN levels on the same structures differed by 0.02 eV on average (0.8% of the first layer's HSE06 gap).", "notes": ["In charge −1 the atoms ended in different forms in HSE06 and r²SCAN, so part of their difference is one of structure.", "In HSE06's charge +2, +1, 0, −1 and −2 one of the stack's own H atoms has left its bond (C181–H182), which makes another defect. Its energy and levels include that reaction.", "The defect may have further levels in its own layer's wider gap, since a charge whose orbital lies in the bands of 4H-SiC can't be kept on it here.", "At a level outside the gap of 4H-SiC, one of the two charges would in time give its carrier to those bands. It stays at the defect here, since this thin cell's gap is wider or its own atoms hold it."], "conventions": "Edges, levels and orbitals count from each functional's own valence edge of 4H-SiC, where that layer comes nearest to the defect. A formation energy has the Fermi level there, and exchanges atoms with graphite. A solid element has its r²SCAN structure, a dense k-mesh, and no spin unless it's Cr, Mn, Fe, Co or Ni. Atoms keep their numbers in the clean stack. The near atoms' places count from the defect's centre, with z across the layers. Each is at its periodic image nearest that, so a bond may cross the cell's edge. An IAO charge is an atom's charge in our DFT code's intrinsic atomic orbitals. A distortion includes any shift of whole layers against each other, which so small a cell can exaggerate.", "band_edges_eV": {"HSE06": {"4H-SiC": {"valence": 0.0, "conduction": 3.13}, "amorphous SiO₂": {"valence": -2.55, "conduction": 4.92}}, "HISS": {"4H-SiC": {"valence": 0.0, "conduction": 3.67}, "amorphous SiO₂": {"valence": -2.92, "conduction": 5.62}}, "TASK": {"4H-SiC": {"valence": 0.0, "conduction": 2.96}, "amorphous SiO₂": {"valence": -2.39, "conduction": 6.11}}, "r²SCAN": {"4H-SiC": {"valence": 0.0, "conduction": 2.6}, "amorphous SiO₂": {"valence": -2.11, "conduction": 4.25}}, "G₀W₀ from HSE06, in the bulk crystal, on HSE06's scale, with no like correction to the defect's levels": {"known_error": "G₀W₀'s edges aren't shown to be better than the hybrids'. It has no vertex terms or vibrations, its gap of Si is 1.41 eV, or 26% over the 1.12 measured at room temperature, and a start from r²SCAN made seven crystals' gaps 6 to 15% narrower.", "4H-SiC": {"valence": -0.68, "conduction": 3.01}}}, "lowest held charges as the Fermi level rises through the gap of 4H-SiC": {"HSE06": ["+2", "+1", "0", "−2"], "HISS": ["+2", "+1", "0", "−1", "−2"], "TASK": ["+2", "+1", "0", "−2"], "r²SCAN": ["+2", "+1", "0"]}, "charge_transition_levels": [{"charges": "+2/+1", "eV": {"HSE06": 0.49, "HISS": 0.72, "TASK": 0.3, "r²SCAN": 0.08}, "against 4H-SiC": {"in the gap": ["HSE06", "HISS", "TASK", "r²SCAN"]}, "in_HSE06": {"both_charges_can_be_the_lowest": true, "mass_weighted_distortion_angstrom_root_u": 7.5, "note": "The two charges differ in their bonds, so the distortion and any relaxation energy include that rebonding, which may have a barrier.", "from the edges of 4H-SiC, eV": {"over_valence": 0.49, "under_conduction": 2.64}, "from the edges of amorphous SiO₂, eV": {"over_valence": 3.04, "under_conduction": 4.43}, "at the fixed atoms of charge +2": {"vertical_level_eV": 1.61, "relaxation_energy_eV": 1.12}, "at the fixed atoms of charge +1": {"vertical_level_eV": -0.41}, "eV in a cell of twice the area": 0.46}}, {"charges": "+1/0", "eV": {"HSE06": 0.85, "HISS": 1.35, "TASK": 0.57, "r²SCAN": 0.54}, "against 4H-SiC": {"in the gap": ["HSE06", "HISS", "TASK", "r²SCAN"]}, "in_HSE06": {"both_charges_can_be_the_lowest": true, "mass_weighted_distortion_angstrom_root_u": 13.2, "that without the shift of the whole 4H-SiC against the rest": 11.5, "note": "The two charges differ in their bonds, so the distortion and any relaxation energy include that rebonding, which may have a barrier.", "from the edges of 4H-SiC, eV": {"over_valence": 0.85, "under_conduction": 2.28}, "from the edges of amorphous SiO₂, eV": {"over_valence": 3.4, "under_conduction": 4.07}, "at the fixed atoms of charge +1": {"vertical_level_eV": 2.41, "relaxation_energy_eV": 1.56}, "eV in a cell of twice the area": 0.94}}, {"charges": "0/−1", "eV": {"HSE06": 3.16, "HISS": 3.56, "TASK": 2.95, "r²SCAN": 2.71}, "against 4H-SiC": {"over the conduction edge": ["HSE06", "r²SCAN"], "in the gap": ["HISS", "TASK"]}, "in_HSE06": {"both_charges_can_be_the_lowest": false, "mass_weighted_distortion_angstrom_root_u": 11.3, "that without the shift of the whole 4H-SiC against the rest": 9.8, "note": "The two charges differ in their bonds, so the distortion and any relaxation energy include that rebonding, which may have a barrier.", "from the edges of 4H-SiC, eV": {"over_valence": 3.16, "under_conduction": -0.03}, "from the edges of amorphous SiO₂, eV": {"over_valence": 5.71, "under_conduction": 1.76}, "at the fixed atoms of charge −1": {"vertical_level_eV": 1.47, "relaxation_energy_eV": 1.69}, "eV in a cell of twice the area": 3.07}}, {"charges": "0/−2", "eV": {"HSE06": 3.12, "HISS": 3.57, "TASK": 2.79, "r²SCAN": 2.68}, "against 4H-SiC": {"in the gap": ["HSE06", "HISS", "TASK"], "over the conduction edge": ["r²SCAN"]}, "in_HSE06": {"both_charges_can_be_the_lowest": true, "mass_weighted_distortion_angstrom_root_u": 11.6, "that without the shift of the whole 4H-SiC against the rest": 10.1, "note": "The two charges differ in their bonds, so the distortion and any relaxation energy include that rebonding, which may have a barrier.", "from the edges of 4H-SiC, eV": {"over_valence": 3.12, "under_conduction": 0.01}, "from the edges of amorphous SiO₂, eV": {"over_valence": 5.67, "under_conduction": 1.8}, "eV in a cell of twice the area": 3.08}}, {"charges": "−1/−2", "eV": {"HSE06": 3.09, "TASK": 2.63}, "against 4H-SiC": {"in the gap": ["HSE06", "HISS", "TASK"], "over the conduction edge": ["r²SCAN"]}, "in_HSE06": {"both_charges_can_be_the_lowest": false, "mass_weighted_distortion_angstrom_root_u": 1.7, "from the edges of 4H-SiC, eV": {"over_valence": 3.09, "under_conduction": 0.05}, "from the edges of amorphous SiO₂, eV": {"over_valence": 5.64, "under_conduction": 1.84}, "at the fixed atoms of charge −2": {"vertical_level_eV": 2.36, "relaxation_energy_eV": 0.72}, "eV in a cell of twice the area": 3.09}}], "U = E(q+1) + E(q−1) − 2E(q), in eV, by q": {"+1": {"HSE06": 0.36, "HISS": 0.63, "TASK": 0.27, "r²SCAN": 0.46}, "0": {"HSE06": 2.31, "HISS": 2.2, "TASK": 2.39, "r²SCAN": 2.17}, "−1": {"HSE06": -0.08, "HISS": 0.03, "TASK": -0.32, "r²SCAN": -0.06}}, "charge_states": [{"charge": "+2", "in_HSE06": {"net_spin_moment_mu_B": 0, "atoms": [{"atom": "C284", "bonds_angstrom": {"H182": 1.065, "C181": 1.206}, "bond_angles_degrees": [178.0], "iao_charge": -0.12}, {"atom": "Si168", "bonds_angstrom": {"C154": 1.794, "C155": 1.796, "C152": 1.817}, "bond_angles_degrees": [116.6, 118.6, 118.9], "iao_charge": 1.21, "iao_charge_in_the_clean_stack": 0.98}, {"atom": "C181", "bonds_angstrom": {"C284": 1.206, "Si166": 1.804}, "bond_angles_degrees": [166.1], "iao_charge": -0.4, "iao_charge_in_the_clean_stack": -0.79}, {"atom": "Si178", "bonds_angstrom": {"C160": 1.804, "C153": 1.805, "C152": 1.828}, "bond_angles_degrees": [115.3, 117.6, 117.9], "iao_charge": 1.2, "iao_charge_in_the_clean_stack": 0.99}, {"atom": "H182", "bonds_angstrom": {"C284": 1.065}, "iao_charge": 0.25, "iao_charge_in_the_clean_stack": 0.19}], "new_bonds_angstrom": {"C181–C284": 1.21, "H182–C284": 1.07}, "broken_bonds_angstrom": {"Si168–C181": 3.53, "Si178–C181": 3.45, "C181–H182": 2.27}, "largest_move_of_a_host_atom_angstrom": {"within 5 Å": 1.59, "beyond": 0.21}, "localised_orbitals": [{"eV": 1.31, "spin": "both", "filling": 0.0, "share_on_the_near_atoms": 0.54, "largest_shares": {"Si168": 0.28, "Si178": 0.16}}, {"eV": 1.87, "spin": "both", "filling": 0.0, "share_on_the_near_atoms": 0.52, "largest_shares": {"Si178": 0.23, "Si168": 0.13, "C152": 0.07, "Si137": 0.04}}], "included_correction_for_periodic_images_eV": 0.33, "near_atoms_angstrom": {"C181": [-0.33, -0.8, -0.13], "C284": [-0.26, -0.28, 0.95], "H182": [-0.2, 0.15, 1.93], "Si166": [-0.38, -1.18, -1.9], "C152": [0.07, 0.56, -2.55], "O282": [-1.33, 2.61, 0.63], "Si168": [1.8, 1.03, -2.27], "Si178": [-1.23, 1.81, -2.2], "O268": [-3.4, -0.6, -0.33], "O237": [2.98, -1.8, -0.27], "C151": [0.94, -2.41, -2.42], "Si211": [-0.03, 3.43, 1.26], "C159": [-2.06, -1.64, -2.57], "O264": [1.88, -0.84, 3.13], "Si167": [2.67, -1.92, -1.88], "O234": [0.46, 2.81, 2.69], "C154": [3.08, -0.19, -2.53], "C160": [-2.92, 1.28, -2.55], "C155": [2.2, 2.77, -2.48], "C153": [-0.81, -2.47]}}, "change of HSE06's formation energy in a cell of twice the area, eV": 0.03, "higher_forms_without_the_electronic_search": {"r²SCAN": [{"eV_higher": 0.05, "net_spin_moment_mu_B": 0, "new_bonds_angstrom": {"C181–C284": 1.21, "H182–C284": 1.07}, "broken_bonds_angstrom": {"Si166–C181": 3.27, "Si178–C181": 3.41, "C181–H182": 2.28}}, {"eV_higher": 0.09, "net_spin_moment_mu_B": 0, "new_bonds_angstrom": {"Si178–C284": 1.88, "C181–C284": 1.35, "O282–C284": 1.47}, "broken_bonds_angstrom": {"Si166–C181": 3.42, "Si178–C181": 2.78}}, {"eV_higher": 0.18, "net_spin_moment_mu_B": 0, "new_bonds_angstrom": {"Si166–C284": 2.1, "C181–C284": 1.26, "H182–C284": 1.09}, "broken_bonds_angstrom": {"Si166–C181": 2.49, "Si178–C181": 3.25, "C181–H182": 2.23}}, {"eV_higher": 0.36, "net_spin_moment_mu_B": 0, "new_bonds_angstrom": {"Si178–C284": 1.89, "C181–C284": 1.27}, "broken_bonds_angstrom": {"Si168–C181": 3.56, "Si178–C181": 2.98}}]}}, {"charge": "+1", "formation_energy_eV": {"HSE06": -0.19, "HISS": -0.64, "r²SCAN": -0.01}, "in_HSE06": {"net_spin_moment_mu_B": 1, "atoms": [{"atom": "C284", "bonds_angstrom": {"H182": 1.088, "C181": 1.322, "Si166": 1.917}, "bond_angles_degrees": [107.5, 124.4, 127.2], "iao_charge": -0.41}, {"atom": "C181", "bonds_angstrom": {"C284": 1.322, "Si168": 1.877}, "bond_angles_degrees": [123.0], "iao_charge": -0.3, "iao_charge_in_the_clean_stack": -0.79}, {"atom": "Si166", "bonds_angstrom": {"C152": 1.885, "C151": 1.9, "C159": 1.902, "C284": 1.917}, "bond_angles_degrees": [93.1, 106.5, 107.7, 108.5, 110.7, 128.7], "iao_charge": 1.05, "iao_charge_in_the_clean_stack": 1.0}, {"atom": "Si178", "bonds_angstrom": {"C152": 1.803, "C160": 1.808, "C153": 1.811}, "bond_angles_degrees": [115.8, 117.5, 118.1], "iao_charge": 1.19, "iao_charge_in_the_clean_stack": 0.99}, {"atom": "H182", "bonds_angstrom": {"C284": 1.088}, "iao_charge": 0.23, "iao_charge_in_the_clean_stack": 0.19}], "new_bonds_angstrom": {"Si166–C284": 1.92, "C181–C284": 1.32, "H182–C284": 1.09}, "broken_bonds_angstrom": {"Si166–C181": 2.64, "Si178–C181": 3.31, "C181–H182": 2.13}, "largest_move_of_a_host_atom_angstrom": {"within 5 Å": 1.5, "beyond": 0.13}, "hirshfeld_spins": {"C181": 0.65}, "hyperfine_couplings_MHz": [{"atom": "C181", "isotope": "C-13", "isotropic": 241.4, "principal_values": [168.9, 186.9, 368.4]}, {"atom": "Si166", "isotope": "Si-29", "isotropic": -173.0, "principal_values": [-195.6, -162.3, -161.1]}, {"atom": "H182", "isotope": "H-1", "isotropic": 116.2, "principal_values": [109.7, 112.0, 126.7]}, {"atom": "Si168", "isotope": "Si-29", "isotropic": -48.2, "principal_values": [-66.1, -40.3, -38.3]}], "localised_orbitals": [{"eV": -0.27, "spin": "up", "filling": 1.0, "share_on_the_near_atoms": 0.87, "largest_shares": {"C181": 0.47, "Si166": 0.08, "C284": 0.08}}, {"eV": 2.2, "spin": "down", "filling": 0.0, "share_on_the_near_atoms": 0.58, "largest_shares": {"Si178": 0.33, "C181": 0.08}}, {"eV": 2.28, "spin": "up", "filling": 0.0, "share_on_the_near_atoms": 0.53, "largest_shares": {"Si178": 0.38}}, {"eV": 2.78, "spin": "down", "filling": 0.0, "share_on_the_near_atoms": 0.75, "largest_shares": {"C181": 0.4, "Si166": 0.08, "Si178": 0.06}}], "included_correction_for_periodic_images_eV": 0.08, "near_atoms_angstrom": {"C284": [0.13, -0.49, -0.13], "C181": [1.06, 0.44, -0.27], "H182": [-0.16, -0.94, 0.82], "Si166": [-0.34, -1.1, -1.89], "C152": [0.05, 0.56, -2.68], "Si168": [1.72, 0.98, -1.94], "O282": [-1.34, 2.6, 0.66], "Si178": [-1.21, 1.78, -2.26], "O268": [-3.35, -0.59, -0.33], "C151": [0.94, -2.41, -2.41], "O237": [3.02, -1.85, -0.27], "Si211": [-0.02, 3.42, 1.27], "C159": [-2.04, -1.63, -2.55], "O264": [1.88, -0.83, 3.09], "Si167": [2.68, -1.91, -1.88], "O234": [0.49, 2.83, 2.7], "C154": [3.07, -0.19, -2.53], "C160": [-2.92, 1.28, -2.57], "C153": [-0.81, -2.47]}}, "change of HSE06's formation energy in a cell of twice the area, eV": -0.01, "higher_forms_without_the_electronic_search": {"r²SCAN": [{"eV_higher": 0.48, "net_spin_moment_mu_B": 1, "new_bonds_angstrom": {"C181–C284": 1.21, "H182–C284": 1.06}, "broken_bonds_angstrom": {"Si168–C181": 3.41, "Si178–C181": 3.47, "C181–H182": 2.27}}, {"eV_higher": 0.58, "net_spin_moment_mu_B": 1, "new_bonds_angstrom": {"C152–C284": 1.8, "Si166–C284": 1.89, "Si178–C284": 1.9, "C181–C284": 1.46}, "broken_bonds_angstrom": {"Si166–C181": 2.88, "Si178–C181": 2.9}}, {"eV_higher": 0.63, "net_spin_moment_mu_B": 1, "new_bonds_angstrom": {"Si178–C284": 1.87, "C181–C284": 1.32}, "broken_bonds_angstrom": {"Si168–C181": 3.36, "Si178–C181": 2.85}}, {"eV_higher": 0.72, "net_spin_moment_mu_B": 1, "new_bonds_angstrom": {"C152–C284": 1.79, "Si168–C284": 1.91, "Si178–C284": 1.91, "C181–C284": 1.46}, "broken_bonds_angstrom": {"Si168–C181": 2.93, "Si178–C181": 2.89}}, {"eV_higher": 0.83, "net_spin_moment_mu_B": 1, "new_bonds_angstrom": {"Si178–C284": 1.88, "C181–C284": 1.35, "O282–C284": 1.48}, "broken_bonds_angstrom": {"Si166–C181": 3.28, "Si178–C181": 2.77}}, {"eV_higher": 1.04, "net_spin_moment_mu_B": 1, "new_bonds_angstrom": {"Si178–C284": 1.96, "C181–C284": 1.32, "H182–C284": 1.08}, "broken_bonds_angstrom": {"Si168–C181": 3.35, "Si178–C181": 2.75, "C181–H182": 2.08}}]}}, {"charge": "0", "formation_energy_eV": {"HSE06": 0.66, "HISS": 0.71, "r²SCAN": 0.52}, "in_HSE06": {"net_spin_moment_mu_B": 0, "atoms": [{"atom": "C284", "bonds_angstrom": {"H182": 1.088, "C181": 1.366, "Si166": 2.03}, "bond_angles_degrees": [117.7, 119.8, 120.9], "iao_charge": -0.36}, {"atom": "Si166", "bonds_angstrom": {"C152": 1.863, "C151": 1.933, "C159": 1.955, "C284": 2.03}, "bond_angles_degrees": [86.9, 103.5, 104.0, 114.7, 117.9, 127.9], "iao_charge": 0.98, "iao_charge_in_the_clean_stack": 1.0}, {"atom": "C181", "bonds_angstrom": {"C284": 1.366, "Si168": 1.977, "Si211": 2.031}, "bond_angles_degrees": [105.0, 121.2, 130.0], "iao_charge": -0.49, "iao_charge_in_the_clean_stack": -0.79}, {"atom": "Si178", "bonds_angstrom": {"O282": 1.684, "C160": 1.865, "C153": 1.871, "C152": 1.908}, "bond_angles_degrees": [101.0, 102.8, 106.5, 106.7, 114.3, 125.9], "iao_charge": 1.26, "iao_charge_in_the_clean_stack": 0.99}, {"atom": "H182", "bonds_angstrom": {"C284": 1.088}, "iao_charge": 0.2, "iao_charge_in_the_clean_stack": 0.19}, {"atom": "Si211", "bonds_angstrom": {"O278": 1.678, "O234": 1.695, "N189": 1.782, "C181": 2.031}, "bond_angles_degrees": [90.6, 91.7, 97.3, 112.9, 132.4, 136.3], "iao_charge": 1.52, "iao_charge_in_the_clean_stack": 1.72}, {"atom": "O282", "bonds_angstrom": {"Si210": 1.649, "Si178": 1.684}, "bond_angles_degrees": [125.3], "iao_charge": -0.9, "iao_charge_in_the_clean_stack": -0.9}], "new_bonds_angstrom": {"Si166–C284": 2.03, "Si178–O282": 1.68, "C181–Si211": 2.03, "C181–C284": 1.37, "H182–C284": 1.09}, "broken_bonds_angstrom": {"Si166–C181": 2.93, "Si178–C181": 2.92, "C181–H182": 2.14, "Si211–O282": 2.75}, "largest_move_of_a_host_atom_angstrom": {"within 5 Å": 1.29, "beyond": 0.9}, "included_correction_for_periodic_images_eV": 0.0, "near_atoms_angstrom": {"C284": [0.0, 0.0, 0.0], "H182": [-0.58, -0.26, 0.88], "C181": [0.74, 1.15, -0.04], "Si166": [-0.35, -0.95, -1.76], "Si168": [1.58, 1.15, -1.83], "C152": [-0.07, 0.69, -2.59], "O282": [-1.73, 2.17, -0.29], "Si178": [-1.36, 1.91, -1.92], "Si211": [0.57, 2.85, 1.05], "C151": [0.87, -2.35, -2.29], "O268": [-3.41, -0.53, -0.31], "O237": [2.97, -1.8, -0.21], "C159": [-2.07, -1.55, -2.47], "Si167": [2.62, -1.85, -1.82], "O264": [1.91, -1.0, 3.09], "C154": [2.95, -0.1, -2.44], "O234": [0.83, 2.61, 2.7], "N189": [1.31, 3.95, -0.14], "C160": [-3.02, 1.36, -2.58], "O278": [-0.65, 3.96, 1.38], "Si210": [-2.85, 3.24, 0.27], "C153": [-0.84, 3.61, -2.5]}}, "change of HSE06's formation energy in a cell of twice the area, eV": 0.08, "higher_forms_without_the_electronic_search": {"r²SCAN": [{"eV_higher": 0.43, "net_spin_moment_mu_B": 0, "new_bonds_angstrom": {"Si178–O282": 1.68, "C181–C284": 1.34, "H182–C284": 1.09, "Si211–C284": 1.91}, "broken_bonds_angstrom": {"Si178–C181": 3.04, "C181–H182": 2.09, "Si211–O282": 2.86}}, {"eV_higher": 0.71, "net_spin_moment_mu_B": 0, "new_bonds_angstrom": {"Si178–C284": 1.99, "C181–C284": 1.39, "Si211–C284": 2.06}, "broken_bonds_angstrom": {"Si168–C181": 2.67, "Si178–C181": 2.74}}, {"eV_higher": 1.25, "net_spin_moment_mu_B": 0, "new_bonds_angstrom": {"Si166–C284": 1.92, "C181–C284": 1.34, "H182–C284": 1.09}, "broken_bonds_angstrom": {"Si166–C181": 2.7, "Si178–C181": 3.27, "C181–H182": 2.15}}, {"eV_higher": 1.33, "net_spin_moment_mu_B": 0, "new_bonds_angstrom": {"Si166–C284": 1.98, "Si178–C284": 1.96, "C181–C284": 1.38}, "broken_bonds_angstrom": {"Si166–C181": 2.73, "Si178–C181": 2.88}}, {"eV_higher": 1.35, "net_spin_moment_mu_B": 2, "new_bonds_angstrom": {"C181–C284": 1.21, "H182–C284": 1.06}, "broken_bonds_angstrom": {"Si168–C181": 3.38, "Si178–C181": 3.33, "C181–H182": 2.27}}, {"eV_higher": 1.8, "net_spin_moment_mu_B": 0, "new_bonds_angstrom": {"Si178–C284": 1.91, "C181–C284": 1.37, "H182–C284": 1.09}, "broken_bonds_angstrom": {"Si178–C181": 2.75, "C181–H182": 2.13}}, {"eV_higher": 2.32, "net_spin_moment_mu_B": 0, "new_bonds_angstrom": {"Si178–C284": 1.85, "C181–C284": 1.33, "O282–C284": 1.55}, "broken_bonds_angstrom": {"Si168–C181": 3.16, "Si178–C181": 2.73}}, {"eV_higher": 3.72, "net_spin_moment_mu_B": 0, "new_bonds_angstrom": {"Si175–C284": 1.93, "Si199–C284": 1.88, "O268–C284": 1.22}, "broken_bonds_angstrom": {"Si175–O268": 2.83, "Si199–O268": 2.76}}]}}, {"charge": "−1", "formation_energy_eV": {"HSE06": 3.82}, "in_HSE06": {"net_spin_moment_mu_B": 1, "atoms": [{"atom": "C284", "bonds_angstrom": {"H182": 1.083, "C181": 1.501, "Si166": 1.951, "Si178": 2.046}, "bond_angles_degrees": [82.5, 83.7, 116.0, 117.4, 120.8, 123.4], "iao_charge": -0.55}, {"atom": "C181", "bonds_angstrom": {"C284": 1.501, "Si168": 1.947, "Si211": 2.09}, "bond_angles_degrees": [103.9, 115.0, 133.2], "iao_charge": -0.58, "iao_charge_in_the_clean_stack": -0.79}, {"atom": "Si166", "bonds_angstrom": {"C152": 1.85, "C159": 1.918, "C284": 1.951, "C151": 1.953}, "bond_angles_degrees": [82.0, 104.6, 107.6, 110.2, 114.3, 133.8], "iao_charge": 0.99, "iao_charge_in_the_clean_stack": 1.0}, {"atom": "Si178", "bonds_angstrom": {"C152": 1.853, "C160": 1.925, "C153": 1.965, "C284": 2.046}, "bond_angles_degrees": [79.4, 102.4, 107.0, 110.9, 113.4, 138.8], "iao_charge": 1.06, "iao_charge_in_the_clean_stack": 0.99}, {"atom": "H182", "bonds_angstrom": {"C284": 1.083}, "iao_charge": 0.2, "iao_charge_in_the_clean_stack": 0.19}], "new_bonds_angstrom": {"Si166–C284": 1.95, "Si178–C284": 2.05, "C181–Si211": 2.09, "C181–C284": 1.5, "H182–C284": 1.08}, "broken_bonds_angstrom": {"Si166–C181": 2.96, "Si178–C181": 2.37, "C181–H182": 2.2}, "largest_move_of_a_host_atom_angstrom": {"within 5 Å": 1.26, "beyond": 0.38}, "hirshfeld_spins": {"C181": 0.44, "C284": 0.12, "Si178": 0.08}, "hyperfine_couplings_MHz": [{"atom": "C181", "isotope": "C-13", "isotropic": 65.5, "principal_values": [16.0, 17.0, 163.4]}, {"atom": "Si166", "isotope": "Si-29", "isotropic": -56.1, "principal_values": [-61.1, -54.4, -52.7]}, {"atom": "Si178", "isotope": "Si-29", "isotropic": -38.2, "principal_values": [-53.0, -34.9, -26.7]}, {"atom": "C160", "isotope": "C-13", "isotropic": 40.4, "principal_values": [37.3, 37.4, 46.4]}], "localised_orbitals": [{"eV": 1.82, "spin": "up", "filling": 1.0, "share_on_the_near_atoms": 0.86, "largest_shares": {"C181": 0.38, "C284": 0.15, "Si178": 0.09}}], "included_correction_for_periodic_images_eV": 0.13, "near_atoms_angstrom": {"C284": [-0.52, 0.31, -0.4], "H182": [-1.14, 0.14, 0.47], "C181": [0.59, 1.31, -0.24], "Si166": [-0.37, -0.96, -1.87], "Si178": [-1.1, 1.6, -1.88], "Si168": [1.63, 1.12, -1.87], "C152": [0.13, 0.56, -2.8], "O282": [-1.51, 2.53, 0.69], "Si211": [0.13, 2.94, 0.99], "C151": [0.91, -2.37, -2.32], "O268": [-3.41, -0.6, -0.3], "O237": [2.97, -1.81, -0.23], "C159": [-2.05, -1.62, -2.53], "O264": [1.84, -0.91, 3.05], "O234": [0.52, 2.58, 2.63], "Si167": [2.66, -1.87, -1.85], "C154": [3.03, -0.13, -2.46], "C160": [-2.89, 1.28, -2.51], "C153": [-0.79, 3.47, -2.41]}}, "change of HSE06's formation energy in a cell of twice the area, eV": -0.01, "higher_forms_without_the_electronic_search": {"r²SCAN": [{"eV_higher": 0.22, "net_spin_moment_mu_B": 1, "new_bonds_angstrom": {"Si166–C284": 1.98, "C181–Si211": 2.17, "C181–C284": 1.37, "H182–C284": 1.09}, "broken_bonds_angstrom": {"Si166–C181": 2.89, "Si178–C181": 2.84, "C181–H182": 2.14}}, {"eV_higher": 0.55, "net_spin_moment_mu_B": 1, "new_bonds_angstrom": {"Si166–C284": 1.97, "Si178–C284": 1.95, "C181–Si211": 2.14, "C181–C284": 1.51}, "broken_bonds_angstrom": {"Si166–C181": 3.02, "Si178–C181": 2.73}}, {"eV_higher": 1.21, "net_spin_moment_mu_B": 1, "new_bonds_angstrom": {"Si178–C284": 1.87, "C181–C284": 1.32}, "broken_bonds_angstrom": {"Si168–C181": 3.27, "Si178–C181": 2.84}}, {"eV_higher": 1.43, "net_spin_moment_mu_B": 1, "new_bonds_angstrom": {"Si178–C284": 2.08, "C181–C284": 1.31, "H182–C284": 1.08}, "broken_bonds_angstrom": {"Si168–C181": 3.38, "Si178–C181": 2.9, "C181–H182": 2.13}}, {"eV_higher": 2.39, "net_spin_moment_mu_B": 1, "new_bonds_angstrom": {"Si178–C284": 1.92, "Si211–C284": 1.86, "O282–C284": 1.43}, "broken_bonds_angstrom": {"Si178–C181": 3.04, "Si211–O282": 2.54}}]}}, {"charge": "−2", "formation_energy_eV": {"HSE06": 6.91, "HISS": 7.85, "r²SCAN": 5.89}, "in_HSE06": {"net_spin_moment_mu_B": 0, "atoms": [{"atom": "C284", "bonds_angstrom": {"H182": 1.08, "C181": 1.602, "Si166": 1.871, "Si178": 1.964}, "bond_angles_degrees": [69.3, 87.1, 115.0, 115.5, 125.8, 128.8], "iao_charge": -0.68}, {"atom": "Si166", "bonds_angstrom": {"C152": 1.845, "C284": 1.871, "C159": 1.924, "C151": 1.97}, "bond_angles_degrees": [84.8, 104.2, 106.4, 109.8, 112.8, 134.9], "iao_charge": 1.01, "iao_charge_in_the_clean_stack": 1.0}, {"atom": "C181", "bonds_angstrom": {"C284": 1.602, "Si168": 1.893, "Si211": 1.985, "Si178": 2.049}, "bond_angles_degrees": [63.7, 84.5, 102.3, 104.6, 117.4, 136.1], "iao_charge": -0.78, "iao_charge_in_the_clean_stack": -0.79}, {"atom": "H182", "bonds_angstrom": {"C284": 1.08}, "iao_charge": 0.19, "iao_charge_in_the_clean_stack": 0.19}], "new_bonds_angstrom": {"Si166–C284": 1.87, "Si178–C284": 1.96, "C181–Si211": 1.98, "C181–C284": 1.6, "H182–C284": 1.08}, "broken_bonds_angstrom": {"Si166–C181": 2.94, "C181–H182": 2.28}, "largest_move_of_a_host_atom_angstrom": {"within 5 Å": 1.25, "beyond": 0.39}, "localised_orbitals": [{"eV": 2.67, "spin": "both", "filling": 1.0, "share_on_the_near_atoms": 0.85, "largest_shares": {"C181": 0.28, "C284": 0.2, "Si178": 0.09, "Si168": 0.05}}], "included_correction_for_periodic_images_eV": 0.46, "near_atoms_angstrom": {"C284": [-0.56, 0.2, -0.4], "H182": [-1.06, -0.03, 0.53], "C181": [0.51, 1.39, -0.33], "Si166": [-0.37, -0.97, -1.85], "Si178": [-0.99, 1.59, -1.72], "Si168": [1.62, 1.12, -1.83], "C152": [0.14, 0.54, -2.78], "Si211": [0.12, 2.88, 0.93], "O282": [-1.55, 2.51, 0.68], "C151": [0.92, -2.38, -2.34], "O268": [-3.42, -0.6, -0.28], "O237": [2.97, -1.82, -0.23], "C159": [-2.05, -1.62, -2.52], "O234": [0.5, 2.55, 2.61], "O264": [1.84, -0.91, 3.06], "Si167": [2.66, -1.87, -1.86], "C154": [3.05, -0.13, -2.46]}}, "change of HSE06's formation energy in a cell of twice the area, eV": 0.0, "higher_forms_without_the_electronic_search": {"r²SCAN": [{"eV_higher": 0.04, "net_spin_moment_mu_B": 0, "new_bonds_angstrom": {"Si166–H182": 1.48, "C181–C284": 1.24, "Si211–C284": 1.88}, "broken_bonds_angstrom": {"Si166–C181": 3.32, "Si178–C181": 3.29, "C181–H182": 2.89}}, {"eV_higher": 0.36, "net_spin_moment_mu_B": 0, "new_bonds_angstrom": {"Si166–C284": 1.88, "Si168–C284": 2.01, "C181–Si211": 2.0, "C181–C284": 1.6, "H182–C284": 1.08}, "broken_bonds_angstrom": {"Si166–C181": 2.94, "C181–H182": 2.29}}, {"eV_higher": 0.52, "net_spin_moment_mu_B": 0, "new_bonds_angstrom": {"Si166–C284": 1.89, "Si178–O282": 1.69, "C181–Si211": 1.9, "C181–C284": 1.49, "H182–C284": 1.09}, "broken_bonds_angstrom": {"Si166–C181": 2.92, "Si178–C181": 2.76, "C181–H182": 2.22, "Si211–O282": 2.77}}, {"eV_higher": 1.09, "net_spin_moment_mu_B": 0, "new_bonds_angstrom": {"Si166–C284": 2.03, "Si178–C284": 1.92, "C181–Si211": 1.98, "C181–C284": 1.36}, "broken_bonds_angstrom": {"Si166–C181": 3.07, "Si168–C181": 2.88, "Si178–C181": 2.8}}, {"eV_higher": 1.85, "net_spin_moment_mu_B": 0, "new_bonds_angstrom": {"Si178–C284": 2.1, "C181–C284": 1.31, "H182–C284": 1.08}, "broken_bonds_angstrom": {"Si168–C181": 3.36, "Si178–C181": 2.91, "C181–H182": 2.14}}, {"eV_higher": 2.74, "net_spin_moment_mu_B": 0, "new_bonds_angstrom": {"Si178–C284": 1.91, "Si210–C284": 1.94, "Si211–C284": 1.85, "O282–C284": 1.51}, "broken_bonds_angstrom": {"Si211–O282": 2.62}}]}}], "to_add_to_HSE06's_formation_energies_eV": {"with C from 4H-SiC that is in equilibrium with the element Si": 0.55}, "charges_tried_and_not_held": {"r²SCAN": {"+4": "a hole lay in the stack's own filled states, wholly or in part", "+3": "a hole lay in the stack's own filled states, wholly or in part"}}, "agreement_of_the_functionals": {"formation_energies_of_one_sign": "5 of 5"}, "run_times": ["r²SCAN relaxation in our DFT code, 63 runs (283 to 284 atoms): 42 to 599 s each on 16 vCPUs (AMD EPYC, AMD EPYC 9755, Intel Xeon, Intel Xeon 6975P-C, Intel Xeon Platinum 8259CL).", "search of the defect's forms with the learned potential PET-MAD, 2 runs (284 atoms): 850 to 1,042 s each on 16 vCPUs (AMD EPYC).", "r²SCAN single point with a search for lower states in our DFT code, 7 runs (283 to 284 atoms): 96 to 472 s each on 16 vCPUs (AMD EPYC, AMD EPYC 9755, Intel Xeon, Intel Xeon 6975P-C).", "r²SCAN rough single points on the proposed forms in our DFT code, 7 runs (284 atoms): 27 to 184 s each on 16 vCPUs (AMD EPYC, Intel Xeon).", "relaxations with a learned potential, and not DFT, 10 runs (284 atoms): 8 to 32 s each on one shared H100.", "HSE06 relaxation in our DFT code, 8 runs (283 to 284 atoms): 272 to 653 s each on 16 vCPUs (AMD EPYC, Intel Xeon).", "HSE06 single point with a search for lower states in our DFT code, 7 runs (283 to 284 atoms): 30 to 86 s each on one H100.", "HSE06 single point with a search for lower states in our DFT code, 5 runs (284 atoms): 458 to 889 s each on 32 vCPUs (AMD EPYC, Intel Xeon).", "HISS single point with a search for lower states in our DFT code, 5 runs (284 atoms): 46 to 63 s each on one H100.", "HISS single point with a search for lower states in our DFT code (283 atoms): 56 s on one H200.", "TASK single point with a search for lower states in our DFT code, 5 runs (284 atoms): 11 to 15 s each on one H100.", "TASK single point with a search for lower states in our DFT code (283 atoms): 86 s on 16 vCPUs (AMD EPYC).", "r²SCAN relaxation in our DFT code (283 atoms): 13 s on one H100.", "HSE06 relaxation in our DFT code (566 atoms): 36 s on one H200.", "HSE06 relaxation in our DFT code, 5 runs (567 atoms): 30 to 69 s each on one H100."]}